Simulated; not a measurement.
{"formula": "ScMoO4Br", "space_group": "C2/m", "property": "relaxed structure and formation energy", "method": {"name": "r²SCAN", "program": "dft", "known_error": "On oxides and halides in our tests, it missed measured formation enthalpies by 0.07 eV per atom and volumes by 1% on average. Its competing phases and elements may have used any of our builds. Put on one zero, their energies agreed within 0.13 meV per atom in nine of ten, but about one magnetic run in fifty ended in another state."}, "notes": ["The hull is built from a list of measured and predicted phases of these elements, in the same method. Most of those were relaxed by a learned potential and then loosely by DFT, which in a few left the potential's cell as it was.", "In our tests the cohesive energies of 22 transition metals missed by 0.4 eV per atom on average, and a compound carries its elements' errors in proportion.", "A label such as O1 counts that element's sites, in the structure's order.", "Our list of phases has no other structure of this formula, so none was compared.", "The gap in r²SCAN is typically 20 to 30% too narrow, by our tests."], "values": {"formation_energy_eV_per_atom": -2.531, "energy_above_hull_meV_per_atom": 3, "cohesive_energy_eV_per_atom": 5.72, "band_gap_eV": 2.64, "gap_is_direct": false, "least_direct_gap_eV": 2.82, "density_g_per_cm3": 3.42, "volume_Å3_per_atom": 19.76, "magnetic_order": "none", "dimensions_of_bonding": 3, "is_polar": false, "nearest_neighbours_Å": {"Mo–O": 1.76, "Sc–O": 2.07, "Sc–Br": 2.69}, "neighbours": {"Sc": "4 O (1 at 2.07, 2 at 2.08 and 1 at 2.10 Å) and 2 Br at 2.69 Å [ScO₄Br₂ octahedron, angles 83 to 100°]", "Mo": "4 O (2 at 1.76 and 2 at 1.77 Å) [MoO₄ tetrahedron]", "O1": "1 Mo at 1.77 Å and 1 Sc at 2.10 Å (Mo–O–Sc 150°)", "O2": "1 Mo at 1.77 Å and 1 Sc at 2.07 Å (Mo–O–Sc 171°)", "O3": "1 Mo at 1.76 Å and 1 Sc at 2.08 Å (Mo–O–Sc 153°)", "Br": "2 Sc at 2.69 Å (96° apart)"}, "shortest_distances_of_other_pairs_Å": {"Sc–Mo": 3.73}, "lowest_mixture_of_other_formulas": [{"formula": "Sc2Mo3O12", "space_group": "Pbcn", "share_of_atoms": 0.809, "formation_energy_eV_per_atom": -2.667, "structure_is_from": "the Materials Project"}, {"formula": "ScBr3", "space_group": "R-3", "share_of_atoms": 0.191, "formation_energy_eV_per_atom": -1.967, "structure_is_by_analogy": true}], "energy_above_that_mixture_meV_per_atom": 3}, "structure": {"cell": {"a": 9.491, "b": 6.973, "c": 9.648, "beta": 119.94}, "sites": [["Sc", "4i", 0.1843, 0, 0.2259], ["Mo", "4i", 0.3707, 0, 0.6705], ["O", "4i", 0.232, 0, 0.4628], ["O", "4i", 0.4294, 0, 0.2992], ["O", "8j", 0.1629, 0.2946, 0.244], ["Br", "4i", 0.1425, 0, 0.9289]], "relaxed_in": "r²SCAN", "before_relaxation": {"source": "a calculated one from the Alexandria database", "space_group": "C2/m", "cell": {"a": 9.777, "b": 7.056, "c": 9.56, "beta": 119.51}, "sites": [["Sc", "4i", 0.1878, 0, 0.2224], ["Mo", "4i", 0.3764, 0, 0.6783], ["O", "4i", 0.2456, 0, 0.4654], ["O", "4i", 0.4242, 0, 0.284], ["O", "8j", 0.1616, 0.2931, 0.2377], ["Br", "4i", 0.1303, 0, 0.9174]]}}, "notes_on_the_results": {"notes": ["DFT reaches this structure both by itself and after a learned potential has taken the relaxation's first steps. No distortion of lower symmetry was looked for, except any that an order of spins or orbitals brings, so the crystal may be unstable against one.", "Through its 4 O and 2 Br, Sc shares an edge with 1 Sc, and corners with 4 Mo. Through its 4 O, Mo shares corners with 4 Sc.", "The formation energy is relative to hcp Sc (ferromagnetic in r²SCAN, unlike the real metal; the moments lower that metal by about 40 meV per Sc atom), bcc Mo, O₂ molecules and solid Br₂.", "No moments survive from a start with parallel spins.", "The band gap is indirect, from the zone-boundary point k = (1, 0, −0.5) to Γ. The least direct gap lies at Γ. Here k is in the reciprocal axes of the conventional cell."]}, "run_times": {"relaxation_and_ground_state": ["The learned potential PET-MAD, first guess at the structure, which DFT may not use (14 atoms): 17 s on 4 vCPUs (AMD EPYC).", "r²SCAN single point, 2 runs (14 atoms, 45 k-points, spin-polarised): 17 to 18 s each on 4 vCPUs (Intel Xeon).", "r²SCAN single point (14 atoms, 180 k-points): 8 s on 16 vCPUs (Intel Xeon).", "r²SCAN relaxation (14 atoms, 45 k-points, 6 steps): 9 s on 16 vCPUs (Intel Xeon).", "r²SCAN relaxation (14 atoms, 24 k-points, 5 steps): 21 s on 4 vCPUs (Intel Xeon).", "r²SCAN single point with band energies (14 atoms, 45 k-points, bands at 76 k-points): 6 s on 16 vCPUs (Intel Xeon).", "r²SCAN single point with band energies (14 atoms, 45 k-points, bands at 21 k-points): 13 s on 4 vCPUs (Intel Xeon).", "Together these used 12 vCPU-minutes."]}}